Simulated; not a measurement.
{"property": "migration barrier of a dopant or an impurity", "host": "Ag", "host_structure": "fcc", "guest": "F", "defect": "interstitial F", "definition": "The highest point of the lowest path that was found on which the guest can travel without end in at least one direction, counted from the defect's lowest form (a form is a relaxed local minimum). As for diffusion in equilibrium, the path needn't pass through that form, though a guest that starts there has to get out of it first. The guest may take a host atom's site while that atom stays beside it (within 3.3 Å for the lowest form, unless the path has a lower one, and about 4.7 Å on the way). It leaves out the energy to form the defect, and any trapping at others.", "method": "Plane-wave PAW DFT in our DFT code, on the host's r²SCAN lattice, with the supercell fixed and all atoms free. Forms were relaxed from many starts and joined by climbing-image elastic bands, in r²SCAN at 420 eV, in 108 sites with 2×2×2 k-points. In all it took 10 relaxations and 8 bands in r²SCAN. r²SCAN's barrier is from single points on the deciding structures, at 520 eV with 4×4×4 k-points. It has no spin polarisation. There is no zero-point, thermal, spin–orbit or added dispersion term.", "known_errors": "r²SCAN missed 13 measured barriers of H, C, N and O in elemental metals by 0.18 eV on average (at worst 0.60 too high). No compound was checked. The search can miss a lower form or path. A second one, with other random starts and twice the effort, moved 3 of 97 barriers by over 0.1 eV. VASP, on the same structures, came within 0.02 eV of 18 r²SCAN barriers of closed-shell defects in hosts with a gap, on average, and 0.11 at worst.", "migration_barrier_eV": {"r2SCAN": 0.29}, "r2SCAN_barrier_is_for_travel": "in all three dimensions", "directions": {"about": "These are r²SCAN's as relaxed, and those by extent count from form A. Directions and planes are in the conventional cell, and stand for their equivalents, which together may span more dimensions than one path does. All but the lowest had a lighter search, and so are upper bounds.", "r2SCAN_barriers_by_extent_of_travel_eV": {"in all three dimensions": 0.31}}, "path": {"about": "Structures and energies here are r²SCAN's as relaxed, before the final single points, and energies count from form A. A letter stands for all of a form's copies by symmetry, and a hop may be taken either way. Up to five of the lowest forms are listed, with those on the path. Other atoms than those named may lie well off their sites.", "forms": {"A": {"r2SCAN_energy_eV": 0.0, "is": "F between the sites. Nearest to the guest are 6 Ag at 2.32 to 2.33 Å."}, "B": {"r2SCAN_energy_eV": 0.23, "is": "F between the sites. Nearest to the guest are 4 Ag at 2.19 Å."}}, "hops": [{"hop": 1, "between": ["A", "B"], "largest_moves": "F by 1.8 Å", "r2SCAN_energies_along_it_eV": [0.0, 0.07, 0.21, 0.31, 0.27, 0.23], "is_the_highest": true}], "a_sequence_of_hops_that_repeats": [1, 1], "at_the_highest_saddle": "Nearest to the guest are 3 Ag at 2.17 Å and 1 Ag at 2.49 Å."}, "r2SCAN_as_relaxed_by_sites_in_the_supercell_eV": {"108": 0.31}, "structures": {"about": "The cells are the host's r²SCAN ones. The atoms are those within 4.5 Å of the guest, in Å from it, as r²SCAN relaxed them. The saddle needn't lie beside the lowest form.", "space_group": "Fm-3m (225)", "conventional_cell_ang": [[4.104, 0.0, 0.0], [0.0, 4.104, 0.0], [0.0, 0.0, 4.104]], "supercell_ang": [[0.0, -12.311, 0.0], [-12.311, 0.0, 0.0], [0.0, 0.0, -12.311]], "lowest_form": ["F 0.00 0.00 0.00", "Ag 0.00 2.32 0.00", "Ag 2.32 0.00 0.00", "Ag 0.00 0.00 -2.32", "Ag 0.00 0.00 2.32", "Ag 0.00 -2.33 0.00", "Ag -2.33 0.00 0.00", "Ag 2.05 2.05 -2.05", "Ag 2.05 2.05 2.06", "Ag -2.06 2.05 -2.05", "Ag 2.05 -2.06 -2.05", "Ag -2.06 2.05 2.05", "Ag 2.05 -2.06 2.06", "Ag -2.06 -2.06 -2.05", "Ag -2.06 -2.06 2.06"], "highest_saddle": ["F 0.00 0.00 0.00", "Ag -0.86 1.80 0.86", "Ag -0.86 -0.86 -1.80", "Ag 1.80 -0.86 0.86", "Ag 1.44 1.44 -1.44", "Ag -2.73 -0.66 0.65", "Ag -0.65 -0.66 2.73", "Ag -0.65 -2.74 0.65", "Ag -2.72 1.40 -1.40", "Ag 1.41 1.40 2.72", "Ag 1.41 -2.72 -1.40", "Ag -0.67 3.47 -1.42", "Ag 1.42 3.47 0.67", "Ag -0.67 1.41 -3.47", "Ag 3.47 1.41 0.67", "Ag 1.42 -0.67 -3.47", "Ag 3.47 -0.67 -1.42", "Ag -2.77 1.39 2.77", "Ag -2.77 -2.77 -1.40", "Ag 1.40 -2.77 2.77"]}, "warnings_in_any_run_including_those_set_aside": {"cutoff_below_recommended": "The cutoff of 420 eV is below the recommended 500 eV.", "neb_end_point": "The first end point is at least 0.224 eV higher than another geometry on the same side of the energy maximum, so the barrier from this end point is underestimated."}, "run_times": ["a stretch of the search, which is many r²SCAN relaxations and elastic bands, in our DFT code (109 atoms): 5,661 s on 32 vCPUs (AMD EPYC).", "r²SCAN single point, at the higher cutoff and on the finer mesh, in our DFT code, 3 runs (109 atoms): 485 to 507 s each on 16 vCPUs (AMD EPYC)."]}